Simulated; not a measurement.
{"formula": "CaC2O4", "space_group": "Pmna", "property": "point defect", "of": {"defect": "O vacancy", "site": ["O", "4h", 0, 0.4667, 0.182]}, "method": {"name": "r²SCAN supercell at one k-point, searched from several starting structures in PBEsol, corrected for its size, and set against HSE06's band edges", "program": "VASP 6.6.1, with our DFT code for the band edges and the permittivity, and pydefect 0.10.1 for the correction", "known_error": "Seven anion vacancies' levels were 0.6 eV from measured ones on average; formation energies were 0.5 eV off for Schottky and Frenkel pairs, nearly all in halides, and a like calculation of neutral oxygen vacancies was 0.8 eV off."}, "notes": ["The remaining notes are on the crystal's structure and ground state.", "The gap in r²SCAN is typically 20 to 30% too narrow, by our tests."], "caution": "Some of these results are doubtful; see the notes after them.", "values": {"stable_charges": null, "transition_levels": null, "formation_energy_with_fermi_level_at_valence_band_top_eV": null, "formation_energy_with_fermi_level_in_mid_gap_eV": null}, "structure": {"cell": {"a": 7.375, "b": 6.198, "c": 9.56}, "sites": [["Ca", "4h", 0, 0.0911, 0.1797], ["C", "4e", 0.3943, 0, 0], ["C", "4h", 0, 0.4335, 0.9307], ["O", "4h", 0, 0.2311, 0.9459], ["O", "4h", 0, 0.4667, 0.182], ["O", "8i", 0.1815, 0.0502, 0.3872]], "relaxed_in": "r²SCAN", "starting_structure": "a calculated one from the Materials Project"}, "ground_state": {"method": "r²SCAN", "program": "our DFT code", "energy_above_hull_meV_per_atom": 70, "magnetic_order": "none"}, "notes_on_the_results": {"notes": ["Charges from +4 to −2 were calculated, in a supercell of 56 atoms whose images lie 9.6 Å apart. There, at one mean-value k-point, away from Γ, VASP relaxed 17 defect structures with PBEsol, and then, with r²SCAN, the best at each charge that the defect held. A relaxation stops, often at its first step in the second functional, once it is predicted to gain under 4 meV more in the first or 8 meV in the second, and that gain is counted. One that runs out of steps may have up to 50 meV left. The size correction (after Kumagai and Oba) uses a static permittivity of 4.1 to 4.5 by axis. Of three sites it is on the one that is lowest at a charge of 0, by 0.11 and 0.18 eV in PBEsol. Its other charges were started only there, and on another site its levels may differ. Of the six sites that O has, only three were calculated.", "The band edges are HSE06's, by our DFT code, 4.9 eV apart. Aligned by the mean electrostatic potential, HSE06's valence-band top lies 0.84 eV below r²SCAN's, and its conduction-band bottom 0.51 eV above r²SCAN's, whose gap is 3.57 eV with the supercell's settings. Unless it is said below, a deep level stays put while those edges move, so its depth changes by that edge's shift.", "The defect's levels aren't settled, since at a charge of +4 the whole cell rearranged. Started from the same rearrangement, the perfect supercell gains nothing that matters in PBEsol, so the rearrangement is the defect's own, and reaches too far for this cell.", "The study goes on without counting those runs of the defect, so none of the numbers below is settled. As the Fermi level rises through the gap, the defect's charge goes from +4 to +2, then +1, then 0. (+4/+2) lies 0.90 eV above the valence-band top and 4.03 eV below the conduction-band bottom. It takes more than one electron at once (negative U), and there the charge +3 lies 2.11 eV higher. (+2/+1) lies 1.55 eV above the valence-band top and 3.38 eV below the conduction-band bottom. (+1/0) lies 2.36 eV above the valence-band top and 2.57 eV below the conduction-band bottom.", "At a charge of 0, its nearest C (at first 1.24 Å away) moves about 0.15 Å inwards. At a charge of +1, with one unpaired electron and 85% of the atoms' spin on two C and one O, its nearest C (at first 1.24 Å away) moves about 0.45 Å inwards. At a charge of +2, one O atom nearby moves 2.6 Å, into the empty site (so that the vacancy is then on that atom's site), and then has 1 C at 1.13 Å. At a charge of +4, one O atom nearby moves 3.3 Å, into the empty site (so that the vacancy is then on that atom's site), and then has 1 C at 1.13 Å.", "Formation energy, not settled: 3.14 eV with the Fermi level in mid-gap (−2.57 eV at the valence-band top and 3.14 eV at the conduction-band bottom), under the conditions of growth that favour the defect most, with a chemical potential, counted from the element at 0 K, of −2.05 eV for O, in equilibrium with elemental C and solid CO₂ from the Materials Project. Where the energy is below zero, the defect would form until it had moved the Fermi level. These energies put the crystal 70 meV per atom above its competing phases of other formulas, so it is taken as level with them, which narrows the chemical potentials' range or fixes them.", "At a charge of +1 the defect can capture an electron from the conduction-band bottom, which frees 2.57 eV. Its luminescence isn't settled, since its levels aren't, so these numbers are only for information. The atoms then move, by 4.3 amu^½ Å in mass-weighted distance, and give 1.38 eV to phonons, so the emission peaks at 1.19 eV. Of that relaxation, 0.43 eV is the correction for the cell's size, mostly for the ions' polarisation beyond it. The motion and its forces are only those within the cell. By the forces that set off that motion, the phonons' mean energy is 109 meV, and so the Huang–Rhys factor is 13. That makes the band 0.91 eV wide at half its height in the cold, and 0.92 eV at 300 K. The two states' parabolas cross 0.26 eV up, which is the classical barrier to capture without light. Any error in HSE06's gap passes into these energies.", "At a charge of +4 and +2 at least one starting structure didn't settle, or rearranged the whole cell, and is left out.", "These further numbers aren't settled. Another state at a charge of +4 isn't counted, since the whole cell rearranged. If it is counted, then by r²SCAN's own states, at +4, +3, +2, +1, 0 and −1, (+4/+2) lies 0.97 eV above the valence-band top.", "At a charge of +2 and +4 the vacancy has moved from the site that is named to a neighbouring one, which may be of another kind. Only the nearest neighbours are listed, so longer bonds may be left out.", "The remaining notes are on the crystal's structure and ground state.", "The crystal's relaxation began in space group P2/m with 28 atoms in the primitive cell, and ended within 0.03 Å of the higher symmetry of space group Pmna.", "Learned potentials relaxed some other structures of this formula and put them higher, and DFT didn't calculate them, so one may still be lower."]}, "run_times": {"this_property": ["Our DFT code, r²SCAN single point (28 atoms, 24 k-points): 14 s on 4 vCPUs (AMD EPYC).", "Our DFT code, r²SCAN single point (28 atoms, 90 k-points): 12 s on 16 vCPUs (AMD EPYC).", "Our DFT code, HSE06 single point with band energies (28 atoms, 12 k-points, bands at 1 k-point): 77 s on 16 vCPUs (AMD EPYC).", "Our DFT code, r²SCAN single point with band energies (28 atoms, 54 k-points, bands at 4 k-points): 9 s on 16 vCPUs (AMD EPYC).", "Our DFT code, r²SCAN DFPT Γ-point phonons, permittivity and Born charges with their ground state (28 atoms, 24 k-points): 17 min on 16 vCPUs (AMD EPYC).", "pydefect, finite-size charge corrections, 21 runs: 2 to 3 s each on 4 vCPUs (AMD EPYC), summing to 54 s.", "Its runs, timed or not, include those on the perfect crystal, and any on an element, but not those behind its hull of competing phases."]}}